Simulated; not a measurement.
{"formula": "EuNi2As2", "space_group": "I4/mmm", "property": "magnetic moments under pressure", "method": {"name": "r²SCAN, from cells of slightly less and more volume with the shape and atoms relaxed, at 0 K", "program": "dft", "known_error": "In our tests of r²SCAN on three strongly magnetic metals, the net moment's fall with pressure was within 12% of the measured one in two of them, but three times too small in YFe₂, and in 29 crystals whose d ln m/d ln V was 1 or more, another meta-GGA found no magnetic order in half, and typically differed by a factor of two in the rest."}, "notes": ["The remaining notes are on the crystal's structure and ground state.", "r²SCAN puts Eu's filled 4f levels too high, which narrows the gap of a compound of divalent Eu or closes it, and its volume can be 5% too small.", "r²SCAN can choose the wrong magnetic order in a metal."], "structure": {"cell": {"a": 4.08, "c": 10.107}, "sites": [["Eu", "2a", 0, 0, 0], ["Ni", "4d", 0, 0.5, 0.25], ["As", "4e", 0, 0, 0.3651]], "relaxed_in": "r²SCAN", "starting_structure": "a calculated one from the Materials Project"}, "values": {"log_moment_slope_with_log_volume": 0.04, "hydrostatic_bulk_modulus_GPa": 86.1}, "ground_state": {"method": "r²SCAN", "program": "dft", "energy_above_hull_meV_per_atom": 0, "magnetic_order": "antiferromagnetic"}, "notes_on_the_results": {"notes": ["With 2% less and more volume (steps of 0.02 in ln V), and the shape and atoms relaxed, in the same magnetic order, the pressure changes by +1.85 and −1.59 GPa, which is a bulk modulus of 86.1 GPa. Each 1% of volume changes a by 0.25% and c by 0.50%.", "The integral of the spin density's size, which is 1.42 μB per atom, changes by −0.09% when squeezed and by +0.09% when stretched, so d ln m/d ln V is 0.04."]}, "run_times": {"this_property": ["r²SCAN relaxation in a fixed cell, 7 runs (10 atoms, 576 k-points, spin-polarised): from 22 s (2 steps) to 41 s (3 steps) on 16 vCPUs (AMD EPYC), summing to 3.4 min."]}}